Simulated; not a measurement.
{"formula": "Ba2RhBi6", "space_group": "P-3m1", "property": "relaxed structure and formation energy", "method": {"name": "r²SCAN+rVV10", "program": "dft"}, "notes": ["A learned potential took the relaxation's first steps, and DFT finished it. No distortion of lower symmetry was looked for, except any that an order of spins or orbitals brings, so the crystal may be unstable against one.", "The values with spin–orbit coupling rest on a further run, with no atom moved. All the others leave it out.", "The hull is built from a list of measured and predicted phases of these elements, in the same method. Most of those were relaxed by a learned potential and then loosely by DFT, which in a few left the potential's cell as it was.", "In our tests the cohesive energies of 22 transition metals missed by 0.4 eV per atom on average, and a compound carries its elements' errors in proportion.", "Without spin–orbit coupling, which lowers free atoms of Tl, Pb, Bi and Po, the cohesive energy is too high.", "The states at the Fermi level are averaged over about 0.1 eV.", "The formation energy is relative to bcc Ba, fcc Rh and rhombohedral Bi.", "Our list of phases has no other structure of this formula, so none was compared."], "structure": {"cell": {"a": 7.319, "c": 6.096}, "sites": [["Ba", "2d", "1/3", "2/3", 0.2183], ["Rh", "1a", 0, 0, 0], ["Bi", "6i", 0.1683, 0.8317, 0.713]], "relaxed_in": "r²SCAN+rVV10", "before_relaxation": {"source": "a calculated one from the Alexandria database", "space_group": "P-3m1", "cell": {"a": 7.347, "c": 6.275}, "sites": [["Ba", "2d", "1/3", "2/3", 0.2164], ["Rh", "1a", 0, 0, 0], ["Bi", "6i", 0.1691, 0.8309, 0.7133]]}}, "values": {"formation_energy_eV_per_atom": -0.545, "energy_above_hull_meV_per_atom": 77, "cohesive_energy_eV_per_atom": 3.38, "band_gap_eV": 0.0, "states_at_fermi_level_per_eV_per_atom": 0.45, "unenhanced_sommerfeld_coefficient_mJ_per_K2_per_mol_of_atoms": 1.06, "density_g_per_cm3": 9.58, "volume_Å3_per_atom": 31.42, "magnetic_order": "none", "formation_energy_with_spin_orbit_eV_per_atom": -0.553, "band_gap_with_spin_orbit_eV": 0.0, "states_at_fermi_level_with_spin_orbit_per_eV_per_atom": 0.44, "dimensions_of_bonding": 3, "is_polar": false, "nearest_neighbours_Å": {"Rh–Bi": 2.76, "Ba–Bi": 3.67}, "neighbours": {"Ba": "12 Bi (3 at 3.67, 6 at 3.68 and 3 at 3.72 Å) [anticuboctahedron]", "Rh": "6 Bi at 2.76 Å [octahedron, angles 84 to 96°]", "Bi": "1 Rh at 2.76 Å, 6 Bi (2 at 3.36, 2 at 3.62 and 2 at 3.70 Å) and 4 Ba (1 at 3.67, 2 at 3.68 and 1 at 3.72 Å)"}, "lowest_mixture_of_other_formulas": [{"formula": "BaBi2", "space_group": "P2_1/m", "share_of_atoms": 0.667, "formation_energy_eV_per_atom": -0.817, "structure_is_by_analogy": true}, {"formula": "RhBi2", "space_group": "P2_1/c", "share_of_atoms": 0.333, "formation_energy_eV_per_atom": -0.232, "structure_is_from": "the Materials Project"}], "energy_above_that_mixture_meV_per_atom": 77}, "notes_on_the_results": {"notes": ["No moments survive from a start with parallel spins."], "on_the_method": {"known_error": "On compounds with a large volume per atom in our tests, it missed measured formation enthalpies by 0.06 eV per atom and volumes by 1.7% on average. Its competing phases and elements may have used any of our builds. Put on one zero, their energies agreed within 0.13 meV per atom in nine of ten, but about one magnetic run in fifty ended in another state."}}, "run_times": {"relaxation_and_ground_state": ["The learned potential PET-MAD, first guess at the structure, which DFT may not use (9 atoms): 10 s on 4 vCPUs (AMD EPYC).", "r²SCAN+rVV10 single point, 3 runs (9 atoms): from 18 s (150 k-points, spin-polarised, light settings) to 24 s (36 k-points, spin-polarised) on 4 vCPUs (Intel Xeon), summing to 61 s.", "r²SCAN+rVV10 single point (9 atoms, 384 k-points): 9 s on 16 vCPUs (Intel Xeon).", "r²SCAN+rVV10 relaxation (9 atoms, 150 k-points, 6 steps): 11 s on 16 vCPUs (Intel Xeon).", "r²SCAN+rVV10 single point with band energies (9 atoms, 189 k-points, bands at 114 k-points): 13 s on 16 vCPUs (Intel Xeon).", "r²SCAN+rVV10 single point with density of states (9 atoms, 80 k-points, 640-point k-mesh for the density of states): 14 s on 16 vCPUs (Intel Xeon).", "r²SCAN+rVV10+SOC single point with density of states (9 atoms, 80 k-points, 640-point k-mesh for the density of states): 31 s on 16 vCPUs (Intel Xeon).", "Together these used 26 vCPU-minutes."]}}